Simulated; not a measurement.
{"formula": "ZnGa2O4", "space_group": "Fd-3m", "property": "the band gap in LAK, TASK, mTASK or HLE17, semilocal stand-ins for a hybrid", "method": {"name": "a meta-GGA made for gaps, starting from the crystal as relaxed in r²SCAN", "program": "VASP 6.6.1", "settings": {"functional": "mTASK"}, "run_in": "mTASK", "in_general": "Each meta-GGA is self-consistent on the ground state's structure and magnetic order, without spin–orbit coupling. In our tests against measured gaps, mean errors for s–p semiconductors and wide-gap insulators were: TASK +0.1 and −0.5 eV, mTASK +0.4 and +0.5, LAK −0.2 and −2.4, HLE17 −0.3 and −1.7, and r²SCAN −0.6 and −2.5. All were low for oxides with empty d shells, and TASK averaged −0.7 in oxides and fluorides. VASP gives the levels, and our own scripts find the band edges. Any check in GPAW calls Libxc through a wrapper of our own for LAK and HLE17, and makes some of its PAW files afresh."}, "values": {"band_gap_in_mTASK_in_eV": 4.28, "excess_of_the_least_direct_gap_over_the_band_gap_in_mTASK_in_eV": 0.17}, "structure": {"origin_choice": 2, "cell": {"a": 8.328}, "sites": [["Zn", "8a", 0.125, 0.125, 0.125], ["Ga", "16d", 0.5, 0.5, 0.5], ["O", "32e", 0.2616, 0.2616, 0.2616]], "relaxed_in": "r²SCAN", "starting_structure": "a calculated one from the Materials Project"}, "notes_on_the_results": {"notes": ["Band gap in mTASK, by VASP, on the structure that r²SCAN gave: 4.28 eV, indirect, from a point near k = (0.55, 0.55, 0) to Γ. The least direct gap is 4.46 eV, at Γ. Here k is in the reciprocal axes of the conventional cell.", "Band gap in r²SCAN itself, by our DFT code in the ground state: 3.24 eV, indirect, from a point near k = (0.56, 0.56, 0) to Γ."]}, "run_times": {"this_calculation": ["VASP, mTASK ground state and band-edge search (14 atoms, 4×4×4 k-mesh): 1.9 min on 16 vCPUs (AMD EPYC)."]}}